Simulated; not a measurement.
{"formula": "Rb3Ag2NiCl8", "space_group": "P-3m1", "property": "Bader charges", "method": {"name": "r²SCAN+U+rVV10 (U = 2.4 eV on Ni), with Bader's analysis of the density", "program": "our DFT code", "known_error": "In our tests on over 100 crystals, our DFT code's and VASP's mean charges of an element differed by 0.01 e in the median, and by about 0.3 e at most, in perchlorates, where our DFT code's match a calculation with all the electrons."}, "notes": ["Sites are numbered by element in the order of the structure's list, and are given only where an element's atoms differ by 0.05 e or more.", "A Bader charge is not an oxidation state: in a salt it's usually smaller, and in an alloy it also counts how the atoms share the space.", "Our own script averages the atoms' charges, and gives any maximum of the density on a bond between two like atoms of a non-metal or metalloid to those atoms.", "Electrons between the atoms, as in an electride, count as an atom's unless the density has a maximum there.", "The remaining notes are on the crystal's structure and ground state.", "r²SCAN+U+rVV10 can choose the wrong magnetic order, or give one to a crystal that really has none."], "caution": "The crystal's structure or ground state is in some doubt; see the notes after the results.", "values": {"mean_charges_e": {"Rb": 0.88, "Ag": 0.67, "Ni": 1.16, "Cl": -0.64}, "charges_of_unlike_sites_e": {"Rb1": 0.91, "Rb2": 0.86}, "mean_basin_volumes_Å3": {"Rb": 28.2, "Ag": 22.6, "Ni": 9.8, "Cl": 30.8}}, "structure": {"cell": {"a": 6.855, "c": 9.479}, "sites": [["Rb", "1a", 0, 0, 0], ["Rb", "2d", "1/3", "2/3", 0.3831], ["Ag", "2d", "1/3", "2/3", 0.8083], ["Ni", "1b", 0, 0, 0.5], ["Cl", "2d", "1/3", "2/3", 0.0587], ["Cl", "6i", 0.1582, 0.8418, 0.6532]], "relaxed_in": "r²SCAN+U+rVV10 (U = 2.4 eV on Ni)", "starting_structure": "a calculated one from the Alexandria database"}, "ground_state": {"method": "r²SCAN+U+rVV10", "program": "our DFT code", "energy_above_hull_meV_per_atom": 110, "magnetic_order": "ferromagnetic", "kind_of_order_is_decided_in_this_method": false}, "notes_on_the_results": {"notes": ["The remaining notes are on the crystal's structure and ground state.", "The magnetic order is undecided, since the lowest states are too close to rank with confidence.", "The ground state's Fermi level lies about 0.2 eV below a gap of about 1.8 eV, with 1 hole between them for every 14 atoms.", "The crystal comes out as a metal with its U, which suits insulators: a U favours moments, and an order of charges or orbitals that would open a gap can be missed."]}, "run_times": {"this_property": ["Our DFT code, r²SCAN+U+rVV10 single point with Bader charges (14 atoms, 288 k-points, spin-polarised): 56 s on 16 vCPUs (Intel Xeon)."]}}